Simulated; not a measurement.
{"material": "amorphous SiO₂/largely crystalline HfO₂ with an oxide layer of 75% Pb and 25% Sm", "family": "dipole layers between amorphous silica and largely crystalline hafnia", "design": {"dopant": "Pb", "codopant": "Sm", "share": 25}, "added_cations_1e14_per_cm2": {"Pb": 5.44, "Sm": 1.81}, "method": "Learned potentials made this structure. NEP89 quenched the two films, and PET-MAD relaxed them, and then, with every mass set to 25 u, melted the middle of the stack at 5000 K, held it at 3200 K for 4.5 ps, cooled it to 1400 K in 9 ps and then to 100 K, and relaxed it. r²SCAN in our DFT code at 500 eV (PAW, Γ point, dipole correction) then relaxed it for up to 12 steps, towards 0.12 eV/Å. Atoms tagged 0 stayed where the potentials put them, and those tagged 2 moved as one body. The undoped stacks' and crystalline oxides' values were calculated beforehand in our DFT code, with the same PAW files. A threshold shift is the vacuum step of a blank, which is the same stack with a layer of HfO₂, less this stack's. The learned potential is poor for open 4f shells, so it melted Y in place of Sm, and only the DFT relaxation tells the two apart. There Sm is trivalent, with its 4f electrons held in the core, so their levels are left out of the gap.", "check_against_measurements": "This method missed its check: for six elements, differences between mean shifts were 0.32 V off, where 0.25 was allowed and predicting no change gives 0.44. That supports a large change's direction, and not its size. The other quantities are unchecked. No measured shift was compared for Pb. No measured shift was compared for Sm.", "limits": "There is no silicon channel, gate metal or fixed charge, and the layer was put at the interface by hand. The potentials have no explicit long-range electrostatics. PET-MAD's energies favour large dipoles more than r²SCAN's do, so it probably exaggerates differences between layers. The slab's free faces can set its gap. The melt's height is fixed by an assumed volume for each oxide, which the added thickness mostly repeats.", "note": "This is one small glass. Its step scatters from glass to glass by 0.6 to 1.2 V, depending on the layer, so only the mean of many is a prediction. A state's shares are as our DFT code divides it among the atoms, and another division would give other shares.", "caution": "Some of these results are doubtful; see the notes after them.", "zero_of_the_shifts": "The blank only adds HfO₂ to HfO₂, which should shift nothing, yet its vacuum step lies 0.26 ± 0.05 V from that of the stack with no layer, for an unknown cause. So the zero of these shifts is unsure by about that much, and those from the blank were mostly more negative than the measured ones.", "threshold_shift_of_all_cells_V": {"mean": -0.701, "standard_error": 0.072, "cells": 126, "mean_from_the_stack_with_no_layer": -0.436}, "r2SCAN": {"vacuum_step_hafnia_less_silica_eV": -1.222, "slab_gap_eV": 3.881, "highest_filled_state_shares": {"O": 0.8, "Si": 0.0, "Hf": 0.03, "Pb": 0.16, "Sm": 0.0}, "lowest_empty_state_shares": {"O": 0.34, "Si": 0.01, "Hf": 0.02, "Pb": 0.62, "Sm": 0.0}, "threshold_shift_V": -1.164, "largest_force_left_eV_per_angstrom": 0.083, "dopants": {"Pb": {"effective_coordination_number": 2.69, "oxygen_bond_angstrom": 2.248, "share_of_its_oxygens_on_Si": 0.76, "share_of_its_oxygens_on_Hf": 0.29}, "Sm": {"effective_coordination_number": 7.02, "oxygen_bond_angstrom": 2.396, "share_of_its_oxygens_on_Si": 0.38, "share_of_its_oxygens_on_Hf": 0.69}}, "Si_O_Si_bridges": 42, "oxygens_on_one_Si": 12, "O_O_bonds": 0}, "structure_from_the_learned_potentials": {"cell_angstrom": [10.5, 10.5, 30.0], "elements": "O Si Si Si O O O Si O O O Si Si O Si O Si Si Si O Si O O Si O O O Si Si O O O O O Si O O Si O O Si O O O O Si O O Si O O O O Si O Si O O O Si Si O O Si O O O O O O O O Hf O O Hf O O O O Hf O O Hf Hf O Hf O O O Hf O Hf O O O O O Hf O Hf O O O Hf O O Hf O O Hf Hf O O Hf O O O O Hf Hf O O O O Hf O Hf O O Hf O O O Hf O O O Hf O Hf O O Hf O O Pb Pb Pb O O O Pb O O O Sm O Pb Pb Sm", "tags": "11100011111001000110111001011001110001011000001100101011000001110010000121212211121221122211111221212111221211112122221122111122221211222222112111111111111111111", "positions_angstrom": [[2.138, 6.087, 14.55], [1.419, 9.748, 12.272], [6.423, 7.325, 9.336], [1.159, 3.825, 6.136], [6.919, 7.622, 6.152], [6.469, 1.469, 6.374], [10.183, 4.217, 10.065], [7.796, 2.936, 12.242], [1.94, 3.397, 14.734], [7.909, 0.026, 11.26], [4.083, 9.985, 11.544], [8.874, 3.632, 6.462], [10.361, 4.846, 8.637], [5.598, 4.549, 11.86], [3.841, 4.795, 5.94], [1.033, 4.197, 7.723], [7.846, 0.888, 7.051], [7.171, 0.97, 10.105], [4.686, 9.806, 10.06], [4.77, 3.497, 5.541], [6.877, 5.567, 11.855], [10.31, 10.131, 12.579], [3.148, 4.488, 12.57], [8.081, 8.376, 7.036], [1.217, 0.791, 8.373], [6.896, 2.506, 13.457], [1.856, 8.238, 7.554], [3.914, 0.673, 12.67], [0.6, 10.408, 9.533], [8.982, 2.022, 6.755], [10.392, 9.069, 9.006], [4.725, 3.76, 15.653], [5.437, 8.369, 10.111], [6.747, 6.705, 12.959], [2.26, 1.358, 7.27], [3.602, 4.779, 7.539], [3.718, 9.927, 8.764], [9.352, 0.601, 11.712], [2.317, 4.683, 5.348], [7.304, 2.456, 10.733], [4.248, 3.732, 11.652], [7.567, 8.204, 8.595], [1.594, 2.268, 6.122], [10.159, 4.002, 5.51], [4.715, 6.122, 5.619], [6.066, 3.047, 6.424], [2.292, 0.448, 13.001], [10.086, 0.919, 10.293], [0.318, 7.854, 8.029], [0.245, 6.421, 8.803], [1.636, 9.95, 10.672], [8.157, 9.908, 6.495], [0.631, 4.85, 12.887], [4.162, 3.597, 8.482], [8.109, 4.53, 12.139], [5.163, 5.22, 16.203], [7.372, 3.883, 5.9], [3.384, 2.216, 8.083], [7.768, 0.681, 8.636], [3.17, 9.232, 7.387], [5.41, 7.195, 6.628], [3.897, 3.871, 10.054], [6.995, 6.234, 10.362], [2.011, 4.674, 13.757], [5.585, 6.609, 8.143], [2.811, 0.039, 6.494], [5.636, 0.59, 9.934], [9.612, 7.793, 6.909], [8.996, 4.578, 7.784], [4.389, 8.449, 6.696], [5.712, 3.369, 7.996], [4.782, 6.474, 15.288], [4.187, 10.498, 24.223], [2.941, 1.262, 16.18], [5.66, 10.499, 22.839], [3.055, 10.423, 20.503], [2.895, 8.755, 24.596], [8.18, 6.997, 22.644], [0.615, 2.146, 17.245], [6.902, 8.756, 21.057], [0.588, 1.969, 19.2], [8.183, 3.498, 22.645], [1.212, 5.234, 17.109], [4.188, 3.498, 24.226], [6.772, 5.251, 23.13], [4.17, 5.453, 17.535], [0.66, 5.418, 18.988], [5.655, 6.999, 22.836], [0.088, 1.748, 24.647], [0.088, 8.749, 24.649], [5.662, 1.678, 19.444], [7.247, 5.146, 20.863], [8.301, 3.321, 20.518], [6.996, 1.725, 21.054], [1.735, 5.292, 20.954], [2.934, 10.499, 22.638], [5.335, 8.747, 24.652], [1.877, 8.785, 21.081], [9.439, 3.498, 24.227], [6.604, 5.241, 16.978], [1.521, 5.253, 23.124], [10.028, 3.795, 19.706], [9.342, 1.418, 20.036], [1.742, 1.809, 20.975], [1.525, 1.75, 23.123], [0.404, 7.001, 22.834], [4.502, 3.26, 18.854], [6.775, 1.748, 23.132], [4.112, 8.618, 17.251], [9.292, 8.731, 20.163], [5.685, 8.89, 18.487], [8.077, 7.14, 20.429], [5.659, 3.499, 22.839], [6.438, 7.001, 19.159], [1.524, 8.751, 23.122], [0.408, 10.5, 22.833], [0.086, 5.25, 24.649], [5.333, 5.25, 24.652], [1.948, 3.569, 19.011], [3.208, 3.546, 20.55], [9.437, 6.999, 24.226], [8.185, 10.492, 22.646], [6.958, 8.553, 17.032], [1.979, 7.003, 18.877], [4.269, 1.689, 20.871], [8.227, 10.296, 20.526], [2.932, 3.501, 22.642], [9.442, 10.496, 24.225], [8.146, 5.251, 24.6], [8.148, 1.751, 24.601], [2.769, 10.146, 17.262], [2.892, 5.254, 24.595], [4.822, 0.362, 13.925], [6.994, 3.311, 19.007], [6.773, 8.749, 23.129], [2.928, 7.008, 22.64], [0.407, 3.501, 22.834], [2.896, 1.751, 24.595], [4.184, 7.0, 24.224], [5.336, 1.748, 24.652], [3.016, 7.122, 20.545], [1.735, 0.173, 18.949], [8.146, 8.748, 24.602], [5.78, 5.029, 19.007], [6.892, 0.041, 19.001], [9.255, 2.085, 12.416], [8.26, 6.907, 16.772], [4.939, 7.791, 13.562], [0.193, 6.984, 13.709], [4.364, 0.271, 18.677], [1.697, 8.272, 12.757], [4.164, 2.157, 12.033], [0.834, 1.39, 15.151], [9.305, 6.304, 18.989], [4.24, 8.671, 20.134], [4.314, 5.359, 20.417], [2.717, 3.449, 16.892], [1.61, 8.923, 16.275], [0.901, 3.161, 11.361], [5.954, 1.745, 15.259], [2.615, 6.984, 16.627]]}, "structure_after_r2SCAN": {"cell_angstrom": [10.5, 10.5, 30.0], "elements": "O Si Si Si O O O Si O O O Si Si O Si O Si Si Si O Si O O Si O O O Si Si O O O O O Si O O Si O O Si O O O O Si O O Si O O O O Si O Si O O O Si Si O O Si O O O O O O O O Hf O O Hf O O O O Hf O O Hf Hf O Hf O O O Hf O Hf O O O O O Hf O Hf O O O Hf O O Hf O O Hf Hf O O Hf O O O O Hf Hf O O O O Hf O Hf O O Hf O O O Hf O O O Hf O Hf O O Hf O O Pb Pb Pb O O O Pb O O O Sm O Pb Pb Sm", "tags": "11100011111001000110111001011001110001011000001100101011000001110010000121212211121221122211111221212111221211112122221122111122221211222222112111111111111111111", "positions_angstrom": [[2.152, 6.083, 14.585], [1.418, 9.769, 12.284], [6.421, 7.328, 9.334], [1.159, 3.825, 6.136], [6.919, 7.622, 6.152], [6.469, 1.469, 6.374], [10.202, 4.231, 10.075], [7.792, 2.95, 12.228], [2.043, 3.377, 14.804], [7.904, 0.037, 11.266], [4.082, 9.992, 11.539], [8.874, 3.632, 6.462], [10.361, 4.846, 8.637], [5.574, 4.58, 11.869], [3.841, 4.795, 5.94], [1.033, 4.197, 7.723], [7.846, 0.888, 7.051], [7.168, 0.976, 10.102], [4.687, 9.805, 10.057], [4.77, 3.497, 5.541], [6.864, 5.583, 11.851], [10.312, 10.155, 12.585], [3.125, 4.497, 12.58], [8.081, 8.376, 7.036], [1.217, 0.791, 8.373], [6.89, 2.523, 13.441], [1.856, 8.238, 7.554], [3.919, 0.695, 12.648], [0.599, 10.409, 9.536], [8.982, 2.022, 6.755], [10.392, 9.069, 9.006], [4.929, 3.756, 15.704], [5.436, 8.368, 10.11], [6.742, 6.739, 12.936], [2.26, 1.358, 7.27], [3.602, 4.779, 7.539], [3.718, 9.927, 8.764], [9.352, 0.614, 11.711], [2.317, 4.683, 5.348], [7.295, 2.466, 10.721], [4.227, 3.758, 11.65], [7.567, 8.204, 8.595], [1.594, 2.268, 6.122], [10.159, 4.002, 5.51], [4.715, 6.122, 5.619], [6.066, 3.047, 6.424], [2.3, 0.478, 12.986], [10.079, 0.919, 10.288], [0.318, 7.854, 8.029], [0.245, 6.421, 8.803], [1.624, 9.94, 10.68], [8.157, 9.908, 6.495], [0.622, 4.791, 12.99], [4.162, 3.597, 8.482], [8.096, 4.546, 12.135], [5.365, 5.2, 16.297], [7.372, 3.883, 5.9], [3.384, 2.216, 8.083], [7.768, 0.681, 8.636], [3.17, 9.232, 7.387], [5.41, 7.195, 6.628], [3.893, 3.9, 10.047], [6.991, 6.234, 10.354], [2.029, 4.648, 13.823], [5.585, 6.609, 8.143], [2.811, 0.039, 6.494], [5.638, 0.587, 9.928], [9.612, 7.793, 6.909], [8.996, 4.578, 7.784], [4.389, 8.449, 6.696], [5.712, 3.369, 7.996], [4.928, 6.444, 15.382], [4.379, 10.397, 24.376], [3.178, 1.202, 16.238], [5.851, 10.398, 22.992], [3.258, 10.319, 20.653], [3.086, 8.655, 24.749], [8.371, 6.897, 22.797], [0.834, 1.994, 17.399], [7.075, 8.666, 21.206], [0.78, 1.872, 19.366], [8.374, 3.398, 22.798], [1.32, 5.15, 17.262], [4.379, 3.398, 24.379], [6.963, 5.151, 23.283], [4.379, 5.386, 17.643], [0.827, 5.323, 19.145], [5.846, 6.899, 22.989], [0.28, 1.647, 24.8], [0.279, 8.649, 24.802], [5.853, 1.594, 19.591], [7.43, 5.046, 21.019], [8.481, 3.223, 20.666], [7.181, 1.631, 21.199], [1.916, 5.201, 21.113], [3.125, 10.399, 22.791], [5.527, 8.647, 24.804], [2.077, 8.694, 21.229], [9.631, 3.398, 24.38], [6.799, 5.199, 17.087], [1.712, 5.152, 23.277], [10.21, 3.692, 19.871], [9.534, 1.318, 20.198], [1.928, 1.714, 21.129], [1.716, 1.65, 23.276], [0.595, 6.901, 22.986], [4.687, 3.175, 18.995], [6.966, 1.648, 23.284], [4.326, 8.604, 17.345], [9.454, 8.621, 20.309], [5.889, 8.81, 18.616], [8.228, 7.044, 20.593], [5.851, 3.399, 22.992], [6.603, 6.905, 19.315], [1.715, 8.65, 23.275], [0.6, 10.4, 22.986], [0.277, 5.149, 24.802], [5.524, 5.149, 24.805], [2.118, 3.486, 19.177], [3.396, 3.456, 20.699], [9.629, 6.899, 24.379], [8.377, 10.392, 22.799], [7.209, 8.423, 17.222], [2.157, 6.892, 19.03], [4.466, 1.605, 21.023], [8.417, 10.196, 20.679], [3.123, 3.4, 22.795], [9.634, 10.396, 24.378], [8.337, 5.151, 24.753], [8.34, 1.65, 24.754], [2.99, 10.138, 17.392], [3.083, 5.154, 24.748], [4.853, 0.396, 13.886], [7.19, 3.226, 19.142], [6.964, 8.648, 23.282], [3.119, 6.908, 22.793], [0.598, 3.401, 22.987], [3.087, 1.651, 24.748], [4.376, 6.9, 24.377], [5.527, 1.648, 24.805], [3.197, 7.021, 20.694], [1.961, 0.107, 19.103], [8.337, 8.648, 24.755], [5.966, 4.939, 19.122], [7.09, -0.048, 19.15], [9.25, 2.104, 12.397], [8.527, 6.786, 16.945], [4.954, 7.768, 13.635], [0.201, 6.972, 13.692], [4.567, 0.19, 18.832], [1.713, 8.311, 12.814], [4.15, 2.175, 11.999], [1.011, 1.288, 15.289], [9.459, 6.196, 19.145], [4.42, 8.561, 20.249], [4.492, 5.268, 20.534], [2.912, 3.392, 17.008], [1.773, 8.98, 16.417], [0.894, 3.171, 11.399], [6.001, 1.727, 15.251], [2.74, 6.962, 16.717]]}, "notes_on_the_results": {"known_limit": "Where our DFT code holds a lanthanide's 4f shell in the core, it uses pslibrary's PAW files with an added f projector. That projector was set by agreement with VASP, so a repeat in VASP isn't wholly independent. "}, "run_times": ["melt and quench of 2 cells with the learned potential PET-MAD, 64 runs (161 atoms): 2,015 to 6,331 s each on 4 vCPUs (AMD EPYC, Intel Xeon).", "r²SCAN relaxation in our DFT code, 127 runs (161 atoms): 126 to 974 s each on 16 vCPUs (AMD EPYC, Intel Xeon).", "HSE06 single point in our DFT code, 4 runs (161 atoms): 677 to 1,255 s each on 16 vCPUs (AMD EPYC, Intel Xeon)."]}